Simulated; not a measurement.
{"formula": "LiIO3", "space_group": "P6_3", "property": "relaxed structure and ground state", "method": {"name": "PBE0", "program": "dft", "in_general": "The crystal is relaxed with density functional theory in a plane-wave PAW code, using PBE0, a hybrid functional with a quarter of exact exchange, with spin. DFT starts from a learned potential's guess (PET-MAD or PET-OMat) where that lies near the starting structure, and from the starting structure too where the guess goes far. A few collinear magnetic orders are tried wherever a moment survives, and the relaxation keeps the starting symmetry unless such an order lowers it. All this is at 0 K, for perfectly ordered crystals, without zero-point energy, spin–orbit coupling, a Hubbard U or long-range dispersion forces. Here r²SCAN relaxes each crystal first and searches its magnetic orders. PBE0 then relaxes it again on a coarser k-mesh, and its energy is corrected to the usual mesh by the change that r²SCAN shows between the two. In HSE06, where we tested it, that leaves an error of about 2 meV per atom in an insulator, and up to 20 in a metal. Where both functionals give a crystal no moments and a gap of over 0.15 eV, and r²SCAN shows that the coarser mesh displaces its structure, that is corrected in the same way."}, "values": {"volume_Å3_per_atom": 13.55, "density_g_per_cm3": 4.46, "formation_energy_eV_per_atom": -0.88, "band_gap_eV": 6.14, "least_direct_gap_eV": 6.23, "magnetic_order": "none"}, "structure": {"cell": {"a": 5.485, "c": 5.199}, "sites": [["Li", "2a", 0, 0, 0], ["I", "2b", "1/3", "2/3", 0.0705], ["O", "6c", 0.0972, 0.7548, 0.2317]], "relaxed_in": "PBE0", "starting_structure": "a measured one from the Crystallography Open Database", "before_relaxation": {"space_group": "P6_3", "cell": {"a": 5.478, "c": 5.17}, "sites": [["Li", "2a", 0, 0, 0], ["I", "2b", "1/3", "2/3", 0.089], ["O", "6c", 0.094, 0.7515, 0.2542]]}}, "measured": ["Measured at an unlisted temperature: a = 5.478 Å and c = 5.170 Å (Acta Crystallographica 21, 841, 1966; COD 2310421). The relaxed volume is 0.8% larger. In the measured cell, the relaxed fractional coordinates put every atom within 0.09 Å of its measured place."], "notes_on_the_results": {"notes": ["Relaxed LiIO₃: space group P6_3, 10 atoms in the primitive cell, 13.55 Å³ per atom, 4.46 g/cm³", "Neighbours: Li has 6 O (3 at 2.06 and 3 at 2.18 Å) [LiO₆ octahedron, angles 83 to 94°]. I has 3 O at 1.80 Å [IO₃ trigonal pyramid]. O has 1 I at 1.80 Å and 2 Li at 2.06 and 2.18 Å. The shortest Li–Li distance is 2.60 Å.", "Formation energy: −0.880 eV per atom, from bcc Li (space group Im-3m), solid I₂ (space group Cmce) and O₂ molecules.", "Magnetism: no moments.", "r²SCAN had relaxed the crystal to 13.36 Å³ per atom.", "Band gap (PBE0): 6.14 eV, indirect, from a point near k = (0.04, 0, 0.17) to K. The least direct gap is 6.23 eV, at a point near k = (0.33, 0.33, 0.06). On this structure r²SCAN's gap is 4.43 eV, and its least direct gap is 4.52 eV. Here k is in the reciprocal axes of the conventional cell."]}, "run_times": {"this_calculation": ["r²SCAN single point, 4 runs (10 atoms): from 2 s (3×3×3 k-mesh) to 22 s (5×5×5 k-mesh, spin-polarised) on 4 vCPUs, summing to 37 s.", "r²SCAN relaxation (10 atoms, 5×5×5 k-mesh, 6 steps): 4 s on one H100 GPU.", "PBE0 relaxation (10 atoms, 3×3×3 k-mesh, 7 steps): 66 s on 16 vCPUs (AMD EPYC).", "r²SCAN single point with band energies, 3 runs (10 atoms, 5×5×5 k-mesh): from 8 s (bands at 30 k-points) to 12 s (bands at 74 k-points) on 4 vCPUs (Intel Xeon), summing to 30 s.", "PBE0 single point with band energies (10 atoms, 4×4×4 k-mesh, bands at 7 k-points): 36 s on 16 vCPUs (Intel Xeon).", "Together these used 32 vCPU-minutes and 4 s of an H100."]}}